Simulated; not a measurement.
{"formula": "Sr4FeRuO8", "space_group": "Cmmm", "property": "refractive index and optical absorption", "method": {"name": "r²SCAN+U by independent particles, moved to HSE06's gap, without excitons, local fields, phonons or spin–orbit coupling", "program": "dft", "known_error": "We have no test on magnets, and in our tests on 54 other crystals with direct gaps over 1.2 eV, it missed the refractive index measured below the gap by 3% on average."}, "notes": ["In a magnet one shift for all transitions is crude, and those within an ion's own shell, which colour many such crystals, are missing. Its magnetic order, with its orbitals, has less symmetry than the given structure, and so adds to any difference between polarisations. Domains, or warmth, would average that part out.", "The onsets share the error of HSE06's gap. In our tests on 44 magnetic insulators of 3d metals, HSE06 missed the measured gap, mostly an edge of absorption, by 0.7 eV on average, and was usually too wide.", "The remaining notes are on the crystal's structure and ground state.", "r²SCAN+U can choose the wrong magnetic order, or give one to a crystal that really has none."], "caution": "Some of these results are doubtful; see the notes after them.", "values": {"refractive_index_at_long_wavelengths": 2.24, "electronic_permittivity": 5.03, "refractive_index_at_589_nm": 2.49, "refractive_index_at_589_nm_by_polarisation": {"along a": 2.58, "along b": 2.41, "along c": 2.48}, "birefringence_at_long_wavelengths": 0.083, "birefringence_at_589_nm": 0.173, "abbe_number": null, "onset_of_direct_absorption_at_1_per_μm_eV": 2.14, "onset_above_band_gap_eV": 0.09, "onset_of_direct_absorption_at_10_per_μm_eV": 2.62, "direct_absorption_at_589_nm_per_μm": 0.58, "efficiency_of_an_ideal_solar_cell_0.5_μm_thick_by_direct_absorption_percent": 17.0}, "structure": {"cell": {"a": 5.532, "b": 12.564, "c": 5.535}, "sites": [["Sr", "4i", 0, 0.3545, 0], ["Sr", "4j", 0, 0.1439, 0.5], ["Fe", "2a", 0, 0, 0], ["Ru", "2c", 0.5, 0, 0.5], ["O", "4i", 0, 0.161, 0], ["O", "4j", 0, 0.3412, 0.5], ["O", "8o", 0.2532, 0, 0.2551]], "relaxed_in": "r²SCAN+U (U = 2.5 eV on Fe)", "starting_structure": "a calculated one from the Materials Project"}, "ground_state": {"method": "r²SCAN+U", "program": "dft", "energy_above_hull_meV_per_atom": 0, "magnetic_order": "antiferromagnetic"}, "notes_on_the_results": {"notes": ["Every transition is moved up by 0.92 eV, which makes the least direct gap 2.07 eV, as in HSE06. That is also its band gap, to within 0.02 eV.", "The transition across r²SCAN+U's least direct gap is weak: its Kane energy 2|p|²/m is 0.02 eV, as a mean over polarisations (0.05 along a, 0.02 along b and 0.00 along c). The first transition at that point whose mean Kane energy is 1 eV or more lies 1.57 eV higher.", "Some polarisation reaches 1 per μm at 2.11 eV, and at 2.43 eV all of them do, a spread of 0.32 eV. By axis, it is first reached at 2.11 eV along a, 2.12 eV along b and 2.43 eV along c. In between, the strongest absorption falls back to 1.2 per μm, at 2.32 eV.", "Up to 9 eV, the mean ε₂, smoothed, has 5 peaks, of which the lowest in energy and the most prominent are 2.1 at 2.8 eV, 3.4 at 3.3 eV, 4.8 at 4.4 eV and 4.3 at 7.9 eV.", "Light of 589 nm lies above the direct gap, so the index there is the real part of a complex one, which we haven't tested and which can change fast with the wavelength. The mean index rises by 0.3032 from 656 to 486 nm, for an Abbe number of 4.9, which doesn't count, since the crystal absorbs at or near those wavelengths.", "Sunlight (AM1.5G) offers 13.5 mA/cm² above the band gap of 2.05 eV, of which a film 500 nm thick on a mirror, with no reflection at its front, absorbs 10.6. With only the radiative loss of a perfect absorber with that gap, a film's efficiency would be 17.0%.", "The order of its spins splits polarisations that the given structure makes alike, so the spread of the onsets is unsure, and the birefringence may owe something to that order.", "HSE06 can hold up moments and open a false gap in a compound of a 4d or 5d metal that is really a metal, as many ruthenates and molybdates are.", "The remaining notes are on the crystal's structure and ground state.", "In its magnetic order, a distortion shifts atoms by up to 0.02 Å, which is averaged out in the structure that is given.", "The crystal has moments on Ru, which has no U, and in our tests on such compounds the gap in r²SCAN+U was typically a third of HSE06's.", "The ground state leaves out spin–orbit coupling, which is strong on Ru, and can change or remove the moments, and with them the order and any gap."]}, "run_times": {"this_property": ["HSE06 single point with band energies (28 atoms, 18 k-points, bands at 7 k-points, spin-polarised): 2.3 min on 16 vCPUs (AMD EPYC).", "r²SCAN+U single point with independent-particle optics, 2 runs (28 atoms, 120 k-points, spin-polarised): 2.7 min (1 k-point for the optics, 96 empty bands) and 39 min (143 empty bands) on 16 vCPUs (AMD EPYC).", "Together these used 12 vCPU-hours."]}}